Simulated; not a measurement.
{"material": "amorphous Ge₃₆As₂₇P₇Te₃₀", "family": "infrared chalcogenide glasses", "design": {"base": "Ge", "second": "Te", "second_percent": 30, "third": "As", "third_percent": 27, "fourth": "P", "fourth_percent": 7}, "nominal_atomic_percent": {"As": 27.0, "Ge": 36.0, "P": 7.0, "Te": 30.0}, "method": "A learned potential (a NEP) cooled 6 melts of about 100 atoms (starting temperature 1200 K) at 0.7 K/ps, under 0.3 GPa, and another, PET-MAD, annealed them. r²SCAN+rVV10 then relaxed each glass's atoms and volume at 0 K. The melts were cooled under a load, which was chosen to bring six trial glasses near their measured densities. So fast a quench leaves more disorder than a real glass has, and the composition may really crystallise or unmix. The cells were relaxed in r²SCAN+rVV10 at one k-point, without spin, first by VASP and then more tightly by our DFT code, which moved a cell's atoms by up to 0.11 Å. The density, the neighbours, the spectrum and HSE06's levels are our DFT code's, of the cells as it left them. The moduli, the formation energy and any dielectric constant are VASP's, of the cells as VASP had left them. A cell counts as relaxed if no force is over 0.15 eV/Å. A learned potential proposes how the ions follow a strain or a field, and directions in which it slides are pinned. That can leave one cell's modulus a fifth too high. The moduli are Voigt's averages, an upper bound. Neighbours are counted within 0.4 Å of the sum of their covalent radii but not across four-membered rings, and their means are over the atoms. The mean bond length averages each kind of bond's median. The formation energy is from the elements' crystals and molecules, whose runs had their own cutoff and k-meshes, with no correction. The electrons' responses are plain r²SCAN's. The spectrum is our DFT code's, of independent electrons on a 2×2×2 mesh, with the empty bands raised by HSE06's shift. Tauc's line is fitted where α is 100,000 to 400,000 per cm. The index is at 1550 nm, from that spectrum alone. The index leaves out the defects' absorption, below the Tauc gap or under 0.25 eV in r²SCAN. A nearly gapless cell's index can be a fifth from the others'. The gap between a cell's HSE06 levels is left out where its gap at Γ in r²SCAN+rVV10 is under 0.25 eV, as such a cell may have a lower state with spin. In plain r²SCAN the mean gap of the cells whose HSE06 gaps are given is 0.48 eV at Γ, but 0.22 eV on the spectrum's mesh, so a gap at Γ can overstate a cell's band gap.", "check_against_measurements": {"summary": "Against measurements on chalcogenide films and glasses, this method's mean error, and its root-mean-square error in a change, were: density 3% low and 4% (32 cases, and 1 with no value); Young's modulus 14% low and 20% (32 cases); index 7% high and 11% (18 cases); dielectric constant κ 4% high and 24% (8 cases, and 2 with no value); Tauc gap 22% low and 29% (27 cases). Over amorphous materials of all sorts, they were 1% high and 2% for 50 bond lengths, and 1% high and 13% for 53 coordination numbers. Between like materials the Tauc gap did no better than predicting no change. There were too few cases to judge dielectric constant κ. No formation energy or thermal conductivity was compared. The check didn't have our DFT code's relaxation, spectra and levels, so the errors with those are untested.", "properties": {"density": {"bar": "met", "least_change_taken_as_resolved": "10%"}, "Young's modulus": {"bar": "missed, with an error in a change of 20%, against a bar of 13% and 44% for predicting no change", "least_change_taken_as_resolved": "22%"}, "refractive index": {"bar": "missed, with an error in a change of 11%, against a bar of 3.5% and 22% for predicting no change", "least_change_taken_as_resolved": "13%"}, "mean bond length": {"bar": "missed, with an error in a change of 2.7% among films, against a bar of 2% and 22% for predicting no change", "least_change_taken_as_resolved": "4%"}, "mean coordination number": {"bar": "missed, with an error in a change of 13% (15% among films), against a bar of 10% and 69% for predicting no change", "least_change_taken_as_resolved": "17%"}}, "failed": {"Tauc gap, between like materials": "an error in a change of 29%, against a bar of 9% and 24% for predicting no change"}}, "density_g_per_cm3": {"mean": 5.168, "standard_error": 0.019, "cells": 6}, "youngs_modulus_gpa": null, "refractive_index": null, "tauc_gap_ev": {"mean": 0.451, "standard_error": 0.099, "cells": 6}, "mean_coordination": {"mean": 3.093, "standard_error": 0.016, "cells": 6}, "mean_bond_length_angstrom": {"mean": 2.556, "standard_error": 0.008, "cells": 6}, "formation_energy_ev_per_atom": {"mean": 0.089, "standard_error": 0.005, "cells": 6}, "reuss_lower_bound_on_youngs_modulus_gpa": null, "neighbours": {"As": {"As": {"number": 0.988, "median_distance_angstrom": 2.495}, "Ge": {"number": 1.432, "median_distance_angstrom": 2.486}, "P": {"number": 0.321, "median_distance_angstrom": 2.354}, "Te": {"number": 0.321, "median_distance_angstrom": 2.639}}, "Ge": {"As": {"number": 1.074, "median_distance_angstrom": 2.486}, "Ge": {"number": 0.63, "median_distance_angstrom": 2.529}, "P": {"number": 0.375, "median_distance_angstrom": 2.386}, "Te": {"number": 1.63, "median_distance_angstrom": 2.682}}, "P": {"As": {"number": 1.238, "median_distance_angstrom": 2.354}, "Ge": {"number": 1.929, "median_distance_angstrom": 2.386}, "P": {"number": 0.286, "median_distance_angstrom": 2.224}, "Te": {"number": 0.048, "median_distance_angstrom": 2.512}}, "Te": {"As": {"number": 0.289, "median_distance_angstrom": 2.639}, "Ge": {"number": 1.956, "median_distance_angstrom": 2.682}, "Te": {"number": 0.033, "median_distance_angstrom": 2.813}}}, "spectrum": {"note": "Near and below the gap it includes the defect states that so fast a quench leaves. There one cell's transition can dominate, and so coarse a mesh can exaggerate it. Points that those lowest transitions dominate are left out.", "photon_energy_ev": [1.0, 1.5, 2.0, 2.5, 3.0, 3.5], "epsilon_2": [8.0, 11.252, 13.312, 14.747, 15.859, 15.902]}, "each_cells_hse06_gap_between_levels_at_gamma_ev": [0.566, 0.96, 0.792, null, 0.574, 0.64], "hse06_shift_of_the_spectrum_ev": 0.269, "each_cells_refractive_index": null, "notes_on_the_results": {"why_null": "Values of youngs_modulus_gpa, reuss_lower_bound_on_youngs_modulus_gpa, refractive_index and each_cells_refractive_index that aren't known to be sound are left out.", "remarks": ["Cell 1 gave no response to a field. As VASP had left it, its gap in r²SCAN is under 0.25 eV on the spectrum's finer mesh, which is too narrow for a finite field, and its response is left out.", "Cell 3 gave no response to a field. As VASP had left it, its gap in r²SCAN is under 0.25 eV on the spectrum's finer mesh, which is too narrow for a finite field, and its response is left out.", "Cell 4 gave no response to a field. As VASP had left it, its gap in r²SCAN is under 0.25 eV, which is too narrow for a finite field.", "HSE06's highest filled and lowest empty levels at Γ may be a defect's.", "HSE06's shift is how much further apart it puts the six levels on each side of the gap, on average, than r²SCAN does.", "Tauc's line is fitted to the cells' mean r²SCAN spectrum of independent electrons, raised by HSE06's shift, where α is 100,000 to 400,000 cm⁻¹.", "The cells that have a spectrum have a mean density of 5.168 g/cm³."]}, "run_times": ["melt and quench on a learned NEP in LAMMPS, and an anneal on PET-MAD-S 1.6, 6 runs (100 atoms): 795 to 1,470 s each on 4 vCPUs (AMD EPYC, Intel Xeon).", "r²SCAN+rVV10 relaxation in our DFT code, 6 runs (100 atoms): 46 to 143 s each on 8 vCPUs (AMD EPYC, Intel Xeon).", "r²SCAN optical spectrum and HSE06 levels in our DFT code, 6 runs (100 atoms): 89 to 244 s each on 16 vCPUs (AMD EPYC, Intel Xeon)."]}